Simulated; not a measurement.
{"formula": "Mn5As4", "space_group": "I4/m", "property": "magnetic ground state among collinear orders", "method": {"name": "r²SCAN", "program": "dft", "known_error": "On metals of V to Ni other than oxides and halides in our tests, it told rightly whether a magnet has a net moment or is an antiferromagnet in 82 of 96, made strong magnets' net moments 14% too large on average, and gave moments to 13 of 22 that have no magnetic order. Its competing phases and elements may have used any of our builds. Put on one zero, their energies agreed within 0.13 meV per atom in nine of ten, but about one magnetic run in fifty ended in another state."}, "notes": ["The moments are spins alone, and a site's is that within a sphere whose radius is about 0.4 of its atom's shortest bond.", "A label such as Mn1 counts that element's sites, in the structure's order.", "Plain r²SCAN's moments in the antiferromagnetic metals that we tested were about right where the measured ones are large, but 1 to 2 μB too high where those are about 2 μB or less. Plain r²SCAN also gives moments, small or large, to many metals that have no magnetic order.", "r²SCAN's large moments on Mn made several metals' volumes over 5% too large in our tests."], "caution": "Some of these results are doubtful; see the notes after them.", "structure": {"cell": {"a": 9.442, "c": 3.625}, "sites": [["Mn", "2a", 0, 0, 0], ["Mn", "8h", 0.2979, 0.3805, 0], ["As", "8h", 0.0611, 0.2599, 0]], "relaxed_in": "r²SCAN", "starting_structure": "a calculated one from the Alexandria database"}, "values": {"magnetic_order": "antiferromagnetic", "kind_of_order_is_decided_in_this_method": true, "net_moment_μB_per_formula_unit": 0.0, "site_moments_μB": {"Mn1": [3.5, -3.5], "Mn2": [3.66, -3.66], "As": [0.04, -0.04]}, "list_of_orders": [{"order": "the ground state's order (spins opposed in all of the Mn1–Mn2 pairs at 2.86 Å and all of the Mn2–Mn2 pairs at 3.46 Å)", "energy_meV_per_magnetic_atom": -45}, {"order": "spins opposed in all of the Mn1–Mn2 pairs at 2.86 Å and none of the Mn2–Mn2 pairs at 3.46 Å", "energy_meV_per_magnetic_atom": -20}, {"order": "spins opposed in half of the Mn1–Mn2 pairs at 2.86 Å and half of the Mn2–Mn2 pairs at 3.46 Å", "energy_meV_per_magnetic_atom": -18.5}, {"order": "parallel spins", "energy_meV_per_magnetic_atom": 0}]}, "ground_state": {"method": "r²SCAN", "program": "dft", "energy_above_hull_meV_per_atom": 56}, "notes_on_the_results": {"notes": ["By their coarse meshes of k-points, the list's energies can be several meV off.", "Another structure of this formula, one from the Materials Project in space group Cmc2_1, lies 34 meV per atom below the crystal.", "Spins are opposed in all of the Mn1–Mn2 pairs at 2.86 Å and in none of the Mn2–Mn2 pairs at 3.14 Å. The spins form alternating (001) layers, 1.8 Å apart.", "This is the lowest state found from 17 collinear starts. The list's distances and energies, per Mn, are from rougher runs with fewer k-points, on the structure relaxed from parallel spins. With the two compared states relaxed and with the full k-points, this state lies 71 meV per Mn below parallel spins. The list leaves out further states, from +1.9 up."]}}